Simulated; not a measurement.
{"formula": "LaRuPF", "space_group": "P4/nmm", "property": "optical response and colour of a metal", "method": {"name": "r²SCAN", "program": "dft", "known_error": "In our tests on 21 metals, its reflectance near 633 nm missed the measured one by 4 percentage points in the median, but by 19 to 28 in copper, TiN and AuAl₂, and in an earlier test by 38 in VN."}, "notes": ["The spectrum is that of independent particles, without local fields or spin–orbit coupling. The free electrons' damping isn't calculated, but taken as 0.1 eV. The transitions between bands are smeared by 0.1 eV, and their lifetimes, which would smooth peaks and dips, are left out.", "A reflectance is a flat surface's at normal incidence, and the colour is that of its mirror reflection in daylight. They and ε are means over polarisations. The film is free-standing and has that mean ε, and the sunlight is AM1.5G. The sphere is far smaller than the wavelength, and a value for a range is a mean over photon energy.", "These are the figures of the magnetic order that is given, and can change much with that order. The plasma energy and colour can be far off if the moments are false. r²SCAN misplaces the f levels of La, so the transitions from or to them are unreliable.", "The lowest plasmon is taken as the first energy at which ε₁ rises through zero with an ε₂ under 2, or under 5 if that zero is sharp. The strongest peak of energy loss can lie far higher. Over 8 eV ε₁ often grazes zero, so the plasmon can be many eV wide, and another zero could have counted. Its energy hasn't been tested against measurement."], "caution": "The crystal's structure or ground state is in some doubt; see the notes after the results.", "structure": {"origin_choice": 2, "cell": {"a": 4.029, "c": 8.427}, "sites": [["La", "2c", 0.25, 0.25, 0.3096], ["Ru", "2a", 0.75, 0.25, 0], ["P", "2c", 0.25, 0.25, 0.859], ["F", "2b", 0.75, 0.25, 0.5]], "relaxed_in": "r²SCAN", "starting_structure": "a calculated one from the Alexandria database"}, "values": {"unscreened_plasma_energy_of_free_electrons_eV": 2.55, "least_unscreened_plasma_energy_over_polarisations_eV": 1.16, "polarisation_of_plasmon_and_onset": "across c", "lowest_plasmon_eV": 10.54, "interband_onset_eV": null, "reflectance_percent": {"450 nm": 36, "550 nm": 46, "633 nm": 44, "650 nm": 43}, "permittivity_at_633_nm": {"ε1": 12, "ε2": 14}, "interband_ε2": {"0.5 eV": 2.7, "0.75 eV": 3.8, "1 eV": 6.7, "1.25 eV": 7.0, "1.5 eV": 8.4, "2 eV": 15, "3 eV": 7.6, "5 eV": 7.0}, "colour_CIELAB": {"L*": 74, "a*": -5, "b*": 10, "C*": 12}, "sunlight_absorbed_by_an_opaque_piece_percent": 60, "daylight_through_a_10_nm_film_percent": 26, "width_of_hyperbolic_range_eV": 0.16, "absorption_of_a_small_sphere_in_water_um2_per_um3": {"400 to 700 nm": 16, "700 to 1350 nm": 3.8}, "mean_interband_ε2_from_800_to_2500_nm": 5.9}, "ground_state": {"method": "r²SCAN", "program": "dft", "energy_above_hull_meV_per_atom": 0, "magnetic_order": "ferromagnetic", "kind_of_order_is_decided_in_this_method": false}, "notes_on_the_results": {"notes": ["The free electrons' plasma energy is 2.55 eV (3.0 across c and 1.2 along c). The plasmon is given for light polarised across c, where the crystal conducts best. That polarisation's ε₁ first rises through zero at 0.69 eV, but with an ε₂ of 7.7 that is too damped to count as a plasmon. The lowest zero that is sharp, or has little loss, is the plasmon at 10.54 eV.", "Up to 8 eV, the mean ε₂ of the transitions between bands has local peaks of 19 at 2.2 eV and 8.7 at 5.4 eV. For light polarised across c, the ε₂ of the transitions between bands is already over 1 at 0.3 eV, the lowest energy that is looked at, so no onset is given. A clear window, in which it stays under 1 just above the plasmon, is looked for only where the plasmon lies under 5 eV.", "At 633 nm, depending on the polarisation, it reflects 41% across c and 51% along c, a contrast of 9 points by the unrounded values.", "Between 0.5 and 5 eV, a small sphere of it in water absorbs with its most prominent peak at 4.72 eV, where its cross-section for each volume is 52 μm² per μm³ and ε is −0.47 + 5.4i for the polarisation that absorbs most. The sphere's plasmon needs ε₁ near −3.5 and a small ε₂.", "From 0.38 eV to 0.54 eV the crystal is hyperbolic: ε₁ is negative for one polarisation and positive for another, and in both larger in size than ε₂. The loss matters least at 0.43 eV, where ε is −27 + 13i across c and 6.1 + 2.6i along c. Its lower end is set by the positive ε₁, and just beyond it ε is 3.5 + 3.6i along c. Its upper end is set by the negative ε₁, and just beyond it ε is −9.6 + 9.7i across c.", "The remaining notes are on the crystal's structure and ground state.", "The magnetic order is undecided, since the lowest states are too close to rank with confidence. DFT often gives a metal weak moments that the real one lacks, so this one's may not be real."]}, "run_times": {"this_property": ["r²SCAN single point with independent-particle optics (8 atoms, 648 k-points, 324-point k-mesh for the optics, 115 bands, k·p interpolation between the k-points, spin-polarised): 1.8 min on 4 vCPUs (AMD EPYC)."]}}